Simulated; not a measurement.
{"formula": "SrRh3Sn2", "space_group": "P6/mmm", "property": "Bader charges", "method": {"name": "r²SCAN, with Bader's analysis of the density", "program": "our DFT code", "known_error": "In our tests on over 100 crystals, our DFT code's and VASP's mean charges of an element differed by 0.01 e in the median, and by about 0.3 e at most, in perchlorates, where our DFT code's match a calculation with all the electrons."}, "notes": ["A Bader charge is not an oxidation state: in a salt it's usually smaller, and in an alloy it also counts how the atoms share the space.", "Our own script averages the atoms' charges, and gives any maximum of the density on a bond between two like atoms of a non-metal or metalloid to those atoms.", "Electrons between the atoms, as in an electride, count as an atom's unless the density has a maximum there.", "The values leave out spin–orbit coupling."], "values": {"mean_charges_e": {"Sr": 1.42, "Rh": -0.75, "Sn": 0.41}, "mean_basin_volumes_Å3": {"Sr": 19.2, "Rh": 21.9, "Sn": 18.7}}, "structure": {"cell": {"a": 5.93, "c": 4.009}, "sites": [["Sr", "1a", 0, 0, 0], ["Rh", "3g", 0.5, 0, 0.5], ["Sn", "2c", "1/3", "2/3", 0]], "relaxed_in": "r²SCAN", "starting_structure": "a calculated one from the Alexandria database"}, "ground_state": {"method": "r²SCAN", "program": "our DFT code", "energy_above_hull_meV_per_atom": 0, "magnetic_order": "none"}, "run_times": {"this_property": ["Our DFT code, r²SCAN single point with Bader charges (6 atoms, 1,053 k-points): 15 s on 4 vCPUs (AMD EPYC)."]}}